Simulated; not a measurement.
{"formula": "KHC4O4Cl2", "space_group": "P1", "property": "spin–orbit splittings at the band edges", "method": {"name": "r²SCAN with spin–orbit coupling", "program": "dft", "known_error": "In our tests on 11 semiconductors with no atom heavier than tellurium, r²SCAN's split-off energies were typically 5% under the measured ones (in Carrier and Wei, arXiv:cond-mat/0403409), while its gaps are usually too narrow, and its spin splittings have had only one test against measurement (Sakano et al., arXiv:1205.3005)."}, "notes": ["The bands, and so the gap, were made self-consistent with spin–orbit coupling, with no atom moved.", "Coordinates of k are in the reciprocal axes of the conventional cell.", "The remaining notes are on the crystal's structure and ground state.", "The gap in r²SCAN is typically 20 to 30% too narrow, by our tests."], "structure": {"cell": {"a": 5.086, "b": 7.863, "c": 8.936, "alpha": 81.29, "beta": 84.57, "gamma": 89.57}, "sites": [["K", "1a", 0, 0, 0], ["K", "1a", 0.3991, 0.3066, 0.7583], ["H", "1a", 0.2245, 0.6564, 0.8742], ["H", "1a", 0.6985, 0.1508, 0.3627], ["C", "1a", 0.5009, 0.387, 0.1943], ["C", "1a", 0.5196, 0.7957, 0.7498], ["C", "1a", 0.5527, 0.2074, 0.1601], ["C", "1a", 0.6453, 0.5259, 0.1319], ["C", "1a", 0.756, 0.7854, 0.6394], ["C", "1a", 0.8463, 0.1087, 0.6036], ["C", "1a", 0.8855, 0.5167, 0.0202], ["C", "1a", 0.8986, 0.9252, 0.5756], ["O", "1a", 0.4034, 0.6479, 0.7989], ["O", "1a", 0.4471, 0.9336, 0.7876], ["O", "1a", 0.4712, 0.1573, 0.05], ["O", "1a", 0.6738, 0.1043, 0.2592], ["O", "1a", 0.7247, 0.2031, 0.5053], ["O", "1a", 0.9336, 0.1563, 0.7153], ["O", "1a", 0.9537, 0.3736, 0.9892], ["O", "1a", 0.9973, 0.6607, 0.9678], ["Cl", "1a", 0.1684, 0.9119, 0.4482], ["Cl", "1a", 0.2301, 0.3946, 0.3223], ["Cl", "1a", 0.5629, 0.7249, 0.1795], ["Cl", "1a", 0.8376, 0.5851, 0.5934]], "relaxed_in": "r²SCAN", "starting_structure": "a measured one from the Crystallography Open Database"}, "values": {"r²SCAN_gap_without_the_coupling_eV": 3.48, "r²SCAN_gap_with_the_coupling_eV": 3.48, "valence_top_at": "zone-boundary point k = (0.5, 0, 0)", "conduction_bottom_at": "zone-boundary point k = (0.5, 0, 0.5)", "valence_spin_splitting_meV": 0, "valence_spin_splitting_coefficient_α_eV_Å": "under 0.05", "conduction_spin_splitting_meV": 0, "conduction_spin_splitting_coefficient_α_eV_Å": "under 0.05"}, "ground_state": {"method": "r²SCAN", "program": "dft", "energy_above_hull_meV_per_atom": 246, "magnetic_order": "none"}, "notes_on_the_results": {"notes": ["Without the coupling, neither edge is a threefold level that lies clear of the other bands, so no split-off energy is given.", "Spins at the valence edge: the band's two branches lie within 1 meV of each other. Near the zone-boundary point k = (0.5, 0, 0) they have no splitting that is linear in k, or one with a coefficient under 0.05 eV Å.", "Spins at the conduction edge: the band's two branches lie within 1 meV of each other. Near the zone-boundary point k = (0.5, 0, 0.5) they have no splitting that is linear in k, or one with a coefficient under 0.05 eV Å."]}, "run_times": {"this_property": ["r²SCAN+SOC single point with band energies (24 atoms, 30 k-points, with a search for the band edges over many further k-points): 97 s on 16 vCPUs (AMD EPYC)."]}}